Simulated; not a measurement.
{"material": "amorphous SiO₂/largely crystalline HfO₂ with an oxide layer of 50% La and 50% Th", "family": "dipole layers between amorphous silica and largely crystalline hafnia", "design": {"dopant": "Th", "codopant": "La", "share": 50}, "added_cations_1e14_per_cm2": {"La": 3.63, "Th": 3.63}, "method": "Learned potentials made this structure. NEP89 quenched the two films, and PET-MAD relaxed them, and then, with every mass set to 25 u, melted the middle of the stack at 5000 K, held it at 3200 K for 4.5 ps, cooled it to 1400 K in 9 ps and then to 100 K, and relaxed it. r²SCAN at 500 eV (PAW, Γ point, dipole correction) then relaxed it for up to 12 steps, towards 0.12 eV/Å. Atoms tagged 0 stayed where the potentials put them, and those tagged 2 moved as one body. The undoped stacks' and crystalline oxides' values were calculated beforehand in the DFT code, with the same PAW files. A threshold shift is the vacuum step of a blank, which is the same stack with a layer of HfO₂, less this stack's.", "check_against_measurements": "This method missed its check: for six elements, differences between mean shifts were 0.32 V off, where 0.25 was allowed and predicting no change gives 0.44. That supports a large change's direction, and not its size. The other quantities are unchecked. No measured shift was compared for Th.", "limits": "There is no silicon channel, gate metal or fixed charge, and the layer was put at the interface by hand. The potentials have no explicit long-range electrostatics. PET-MAD's energies favour large dipoles more than r²SCAN's do, so it probably exaggerates differences between layers. The slab's free faces can set its gap. The melt's height is fixed by an assumed volume for each oxide, which the added thickness mostly repeats.", "note": "This is one small glass. Its step scatters from glass to glass by 0.6 to 1.2 V, depending on the layer, so only the mean of many is a prediction. A state's shares are as the DFT code divides it among the atoms, and another division would give other shares.", "zero_of_the_shifts": "The blank only adds HfO₂ to HfO₂, which should shift nothing, yet its vacuum step lies 0.26 ± 0.05 V from that of the stack with no layer, for an unknown cause. So the zero of these shifts is unsure by about that much, and those from the blank were mostly more negative than the measured ones.", "threshold_shift_of_all_cells_V": {"mean": -0.472, "standard_error": 0.069, "cells": 128, "mean_from_the_stack_with_no_layer": -0.207}, "r2SCAN": {"vacuum_step_hafnia_less_silica_eV": -1.006, "slab_gap_eV": 4.459, "highest_filled_state_shares": {"O": 0.94, "Si": 0.0, "Hf": 0.04, "La": 0.01, "Th": 0.01}, "lowest_empty_state_shares": {"O": 0.39, "Si": 0.0, "Hf": 0.61, "La": 0.0, "Th": 0.0}, "threshold_shift_V": -0.613, "largest_force_left_eV_per_angstrom": 0.6, "dopants": {"La": {"effective_coordination_number": 5.2, "oxygen_bond_angstrom": 2.396, "share_of_its_oxygens_on_Si": 0.21, "share_of_its_oxygens_on_Hf": 0.84}, "Th": {"effective_coordination_number": 5.98, "oxygen_bond_angstrom": 2.344, "share_of_its_oxygens_on_Si": 0.5, "share_of_its_oxygens_on_Hf": 0.55}}, "Si_O_Si_bridges": 41, "oxygens_on_one_Si": 14, "O_O_bonds": 0}, "structure_from_the_learned_potentials": {"cell_angstrom": [10.5, 10.5, 30.0], "elements": "O O O O O O Si Si O Si Si O Si Si O O O Si O O O O O Si O Si O O O O O O Si O O Si Si Si O Si O O O O Si O O O Si O O Si Si Si O Si O O O Si O Si O O O Si O O O Si O O O Hf O Hf O O Hf O O O O O Hf Hf O O O O O O Hf O Hf O O O O Hf O O O O O O Hf Hf Hf Hf O O Hf O O O Hf Hf O O O Hf O O O Hf Hf Hf O Hf O O O Hf Hf O O Hf O O O O O Hf O O O La O O Th Th La O La O O O O O O Th La O O Th", "tags": "0100101101011100000011111000011001011101100101010000111000100011111111112112211222121222121121121111222111121211222221222121222221211211121121111111111111111111111111", "positions_angstrom": [[6.141, 8.973, 7.532], [0.002, 3.398, 12.004], [9.391, 1.949, 9.291], [10.166, 5.298, 6.485], [0.656, 7.762, 10.132], [6.963, 2.756, 8.644], [8.342, 3.211, 9.422], [1.99, 3.005, 14.64], [1.742, 6.793, 5.713], [4.494, 8.502, 10.57], [8.683, 5.002, 7.092], [8.848, 0.245, 11.429], [8.901, 3.461, 12.383], [2.103, 9.062, 12.735], [5.403, 3.307, 6.686], [3.148, 7.397, 7.89], [1.824, 9.548, 8.214], [3.17, 6.574, 6.486], [3.683, 3.306, 8.664], [4.172, 9.455, 9.281], [4.358, 0.529, 13.236], [8.426, 8.156, 18.72], [8.642, 7.701, 11.673], [3.366, 3.354, 10.252], [6.674, 6.071, 10.82], [0.199, 6.823, 6.236], [8.494, 9.266, 6.808], [4.538, 7.1, 5.757], [6.724, 8.22, 5.236], [3.488, 1.908, 10.979], [2.599, 2.534, 13.226], [7.877, 6.436, 6.87], [0.592, 8.653, 8.802], [1.928, 4.067, 10.439], [10.077, 9.801, 9.285], [9.025, 0.398, 9.811], [10.292, 7.426, 11.475], [6.616, 3.695, 15.776], [7.638, 0.006, 9.046], [6.98, 7.44, 11.716], [6.596, 5.13, 16.625], [3.407, 5.007, 6.737], [8.854, 4.558, 8.665], [10.488, 5.836, 11.526], [5.357, 8.448, 6.175], [8.659, 4.686, 13.409], [4.016, 9.436, 6.517], [0.446, 3.51, 14.597], [8.147, 7.855, 6.026], [7.968, 3.675, 6.406], [6.979, 1.038, 6.698], [7.304, 10.127, 7.519], [3.137, 1.214, 12.444], [5.27, 5.668, 10.13], [7.274, 10.038, 13.626], [4.506, 4.257, 7.653], [0.11, 7.644, 7.638], [5.345, 5.358, 8.566], [6.068, 8.649, 11.005], [3.329, 9.028, 7.965], [9.567, 7.525, 5.258], [6.842, 2.643, 7.034], [8.069, 3.534, 10.977], [9.64, 0.127, 14.18], [2.743, 8.71, 14.157], [8.488, 0.471, 13.037], [4.554, 4.381, 10.917], [1.891, 0.149, 12.38], [6.21, 7.223, 13.133], [1.06, 4.623, 11.718], [0.642, 8.289, 12.584], [3.389, 8.722, 11.731], [10.361, 3.591, 24.762], [1.855, 1.234, 20.562], [3.753, 8.085, 20.249], [10.359, 10.281, 23.237], [5.11, 9.163, 22.949], [6.843, 5.306, 20.992], [5.148, 6.685, 20.573], [5.109, 6.441, 22.75], [5.11, 3.911, 22.94], [6.858, 3.592, 24.759], [2.187, 5.194, 12.737], [8.609, 9.166, 22.944], [3.557, 9.164, 18.469], [6.859, 5.03, 23.23], [10.362, 6.397, 24.702], [10.357, 1.148, 24.714], [6.773, 2.502, 20.72], [1.609, 9.161, 22.945], [10.013, 8.142, 20.641], [3.346, 2.573, 21.042], [1.609, 7.689, 24.334], [9.886, 9.888, 16.93], [5.406, 6.808, 16.963], [8.61, 3.916, 22.948], [5.581, 8.041, 18.549], [10.423, 0.387, 20.7], [8.344, 0.213, 19.039], [6.85, 9.312, 19.43], [5.117, 1.19, 22.753], [8.61, 6.444, 22.747], [3.356, 8.837, 24.764], [6.848, 0.03, 21.13], [8.208, 3.298, 15.787], [3.442, 7.408, 17.405], [5.013, 1.359, 20.654], [1.61, 2.442, 24.338], [10.015, 9.399, 18.963], [5.109, 7.69, 24.336], [2.61, 0.713, 18.697], [1.276, 3.01, 19.719], [10.362, 5.028, 23.23], [3.36, 6.395, 24.706], [1.614, 6.438, 22.748], [10.358, 8.838, 24.761], [3.359, 10.275, 23.236], [8.467, 1.399, 20.642], [6.859, 6.398, 24.705], [6.86, 8.839, 24.762], [8.611, 1.196, 22.753], [10.354, 4.367, 19.125], [1.611, 3.909, 22.944], [5.024, 5.498, 18.896], [3.361, 3.589, 24.761], [3.36, 5.027, 23.231], [8.609, 7.694, 24.332], [5.111, 2.444, 24.335], [3.362, 1.147, 24.705], [8.566, 6.71, 20.564], [1.606, 1.189, 22.755], [8.99, 2.843, 19.346], [3.489, 5.415, 21.081], [6.86, 10.282, 23.238], [9.532, 4.758, 15.233], [3.051, 3.826, 17.58], [4.19, 10.01, 16.53], [8.61, 2.443, 24.339], [3.383, 0.028, 21.162], [10.2, 5.341, 21.014], [6.864, 1.149, 24.713], [1.606, 5.522, 18.958], [8.6, 5.482, 18.944], [3.142, 4.049, 19.58], [6.512, 8.174, 15.947], [1.913, 1.776, 15.702], [4.792, 2.765, 19.125], [2.006, 5.81, 16.633], [5.815, 3.869, 14.398], [4.382, 6.588, 15.174], [3.899, 1.757, 17.105], [4.995, 9.176, 14.409], [10.047, 1.48, 16.058], [10.454, 4.282, 17.084], [8.788, 8.575, 15.286], [5.191, 0.062, 19.047], [8.38, 2.102, 13.135], [4.262, 6.901, 10.343], [2.988, 4.2, 15.076], [1.471, 8.836, 18.785], [10.028, 6.63, 15.475], [4.34, 5.242, 13.483], [1.635, 7.211, 20.595], [6.012, 2.603, 16.797], [6.844, 7.873, 20.858], [6.824, 3.983, 18.97]]}, "structure_after_r2SCAN": {"cell_angstrom": [10.5, 10.5, 30.0], "elements": "O O O O O O Si Si O Si Si O Si Si O O O Si O O O O O Si O Si O O O O O O Si O O Si Si Si O Si O O O O Si O O O Si O O Si Si Si O Si O O O Si O Si O O O Si O O O Si O O O Hf O Hf O O Hf O O O O O Hf Hf O O O O O O Hf O Hf O O O O Hf O O O O O O Hf Hf Hf Hf O O Hf O O O Hf Hf O O O Hf O O O Hf Hf Hf O Hf O O O Hf Hf O O Hf O O O O O Hf O O O La O O Th Th La O La O O O O O O Th La O O Th", "tags": "0100101101011100000011111000011001011101100101010000111000100011111111112112211222121222121121121111222111121211222221222121222221211211121121111111111111111111111111", "positions_angstrom": [[6.141, 8.973, 7.532], [0.11, 3.505, 11.995], [9.391, 1.949, 9.291], [10.166, 5.298, 6.485], [0.733, 7.749, 10.098], [6.963, 2.756, 8.644], [8.35, 3.211, 9.43], [2.208, 3.314, 14.491], [1.742, 6.793, 5.713], [4.609, 8.557, 10.581], [8.683, 5.002, 7.092], [8.793, 0.329, 11.401], [9.026, 3.588, 12.373], [2.219, 9.179, 12.72], [5.403, 3.307, 6.686], [3.148, 7.397, 7.89], [1.824, 9.548, 8.214], [3.17, 6.574, 6.486], [3.683, 3.306, 8.664], [4.172, 9.455, 9.281], [4.286, 0.916, 13.301], [8.543, 8.936, 18.165], [8.769, 7.75, 11.577], [3.429, 3.45, 10.25], [6.776, 6.118, 10.735], [0.199, 6.823, 6.236], [8.494, 9.266, 6.808], [4.538, 7.1, 5.757], [6.724, 8.22, 5.236], [3.538, 2.001, 10.939], [2.301, 2.632, 13.055], [7.877, 6.436, 6.87], [0.592, 8.653, 8.802], [2.03, 4.215, 10.45], [10.077, 9.801, 9.285], [9.024, 0.407, 9.796], [10.42, 7.487, 11.486], [6.905, 4.12, 15.732], [7.638, 0.006, 9.046], [7.12, 7.484, 11.639], [6.823, 5.584, 16.54], [3.407, 5.007, 6.737], [8.854, 4.558, 8.665], [10.671, 5.927, 11.654], [5.357, 8.448, 6.175], [8.82, 4.839, 13.359], [4.016, 9.436, 6.517], [0.847, 4.208, 14.603], [8.147, 7.855, 6.026], [7.968, 3.675, 6.406], [6.979, 1.038, 6.698], [7.304, 10.127, 7.519], [3.068, 1.387, 12.381], [5.34, 5.716, 10.114], [7.096, 10.426, 13.567], [4.506, 4.257, 7.653], [0.11, 7.644, 7.638], [5.345, 5.358, 8.566], [6.21, 8.684, 10.906], [3.329, 9.028, 7.965], [9.567, 7.525, 5.258], [6.842, 2.643, 7.034], [8.128, 3.538, 10.998], [9.59, 0.052, 14.053], [2.773, 8.987, 14.203], [8.462, 0.57, 12.991], [4.657, 4.426, 10.898], [1.965, 0.204, 12.201], [6.364, 7.26, 13.049], [1.233, 4.709, 11.794], [0.816, 8.371, 12.518], [3.644, 8.821, 11.866], [10.518, 4.204, 24.655], [2.015, 1.838, 20.441], [3.887, 8.667, 20.142], [10.516, 10.895, 23.13], [5.267, 9.776, 22.842], [6.984, 5.879, 20.907], [5.299, 7.302, 20.448], [5.266, 7.054, 22.643], [5.267, 4.525, 22.833], [7.014, 4.205, 24.652], [2.426, 5.252, 12.771], [8.766, 9.78, 22.837], [3.709, 9.762, 18.349], [7.016, 5.643, 23.123], [10.519, 7.011, 24.595], [10.514, 1.761, 24.607], [6.904, 3.066, 20.616], [1.765, 9.775, 22.838], [10.026, 8.701, 20.32], [3.507, 3.175, 20.931], [1.766, 8.302, 24.227], [10.175, 10.536, 16.814], [5.436, 7.183, 16.94], [8.767, 4.53, 22.841], [5.719, 8.555, 18.45], [10.578, 0.981, 20.62], [8.5, 0.85, 18.935], [7.017, 9.89, 19.247], [5.274, 1.804, 22.646], [8.766, 7.057, 22.64], [3.513, 9.451, 24.657], [7.014, 0.593, 21.011], [8.487, 3.695, 15.824], [3.546, 8.002, 17.262], [5.156, 1.929, 20.524], [1.766, 3.056, 24.232], [10.175, 10.074, 18.796], [5.266, 8.304, 24.23], [2.818, 1.35, 18.605], [1.442, 3.625, 19.616], [10.518, 5.641, 23.124], [3.517, 7.008, 24.599], [1.771, 7.052, 22.641], [10.515, 9.452, 24.654], [3.516, 10.889, 23.129], [8.622, 1.979, 20.555], [7.016, 7.011, 24.598], [7.017, 9.453, 24.656], [8.767, 1.809, 22.646], [10.528, 4.971, 19.006], [1.768, 4.523, 22.837], [5.181, 6.042, 18.802], [3.518, 4.202, 24.654], [3.517, 5.641, 23.124], [8.766, 8.307, 24.225], [5.268, 3.057, 24.228], [3.519, 1.76, 24.598], [8.711, 7.197, 20.53], [1.762, 1.802, 22.649], [9.145, 3.494, 19.359], [3.644, 6.022, 20.965], [7.017, 10.895, 23.131], [9.723, 5.194, 15.15], [3.186, 4.472, 17.446], [4.32, 10.617, 16.43], [8.767, 3.057, 24.232], [3.535, 0.626, 21.059], [10.383, 5.945, 20.936], [7.021, 1.762, 24.606], [1.768, 6.146, 18.839], [8.742, 6.1, 18.853], [3.301, 4.654, 19.472], [6.433, 8.533, 15.848], [1.978, 2.134, 15.594], [4.938, 3.35, 18.99], [2.15, 6.32, 16.429], [6.257, 4.243, 14.281], [4.39, 6.668, 15.221], [4.013, 2.389, 16.935], [4.995, 9.617, 14.428], [10.179, 1.794, 15.522], [10.617, 4.937, 17.016], [8.78, 8.905, 15.711], [5.366, 0.602, 18.941], [8.638, 2.211, 13.214], [4.344, 6.957, 10.371], [3.591, 4.014, 14.913], [1.643, 9.515, 18.728], [10.1, 7.089, 15.352], [4.662, 5.475, 13.414], [1.751, 7.821, 20.464], [6.204, 3.074, 16.736], [7.05, 8.445, 20.661], [7.002, 4.518, 18.891]]}, "run_times": ["melt and quench of 2 cells with the learned potential PET-MAD, 64 runs (166 atoms): 2,621 to 6,286 s each on 4 vCPUs (AMD EPYC, Intel Xeon).", "r²SCAN relaxation, 128 runs (166 atoms): 142 to 2,035 s each on 16 vCPUs (AMD EPYC, Intel Xeon).", "HSE06 single point, 4 runs (166 atoms): 445 to 639 s each on 16 vCPUs (AMD EPYC)."]}